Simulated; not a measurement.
{"formula": "Mg3Se2S", "space_group": "Cc", "property": "point defect", "of": {"defect": "Se on S's site"}, "method": {"name": "HSE06 supercell at one k-point, with the atoms held where r²SCAN+rVV10 left them after a search in PBEsol, and corrected for its size", "program": "VASP 6.6.1, with our DFT code for the band gap and the permittivities, and pydefect 0.10.1 for the correction", "known_error": "This sort of defect wasn't checked systematically, but donors' levels deeper than 0.1 eV were 0.3 eV from measured ones on average, and anion vacancies' 0.5 eV."}, "notes": ["Charges from +2 to −2 were calculated, in a supercell of 48 atoms whose images lie 10.9 Å apart. There, at one mean-value k-point, away from Γ, VASP relaxed 18 defect structures with PBEsol, and then, with r²SCAN+rVV10, the best at each charge that the defect held. A relaxation stops, often at its first step in the second functional, once it is predicted to gain under 4 meV more in the first or 8 meV in the second, and that gain is counted. One that runs out of steps may have up to 50 meV left. The size correction (after Kumagai and Oba) uses a static permittivity of 6.5.", "An electron that might trap itself beside it wasn't sought. Only the nearest neighbours are listed, so longer bonds may be left out.", "The remaining notes are on the crystal's structure and ground state.", "The gap in r²SCAN+rVV10 is typically 20 to 30% too narrow, by our tests."], "caution": "Some of these results are doubtful; see the notes after them.", "values": {"host_band_gap_eV": 3.85, "stable_charges": [0], "further_charges_may_be_stable": true, "transition_levels": []}, "structure": {"cell": {"a": 7.143, "b": 12.379, "c": 7.138, "beta": 109.4}, "sites": [["Mg", "4a", 0, 0.0774, 0], ["Mg", "4a", 0.0032, 0.2436, 0.5133], ["Mg", "4a", 0.0176, 0.4162, 0.0138], ["Se", "4a", 0.3811, 0.0839, 0.1337], ["Se", "4a", 0.3824, 0.2525, 0.6336], ["S", "4a", 0.3818, 0.4186, 0.1342]], "relaxed_in": "r²SCAN+rVV10", "starting_structure": "a calculated one from the Alexandria database"}, "ground_state": {"method": "r²SCAN+rVV10", "program": "our DFT code", "energy_above_hull_meV_per_atom": 39, "magnetic_order": "none"}, "notes_on_the_results": {"notes": ["VASP then ran HSE06 on two of the defect's structures and on the perfect cell, with the atoms held. Those are the states that were stable in r²SCAN or might become so, and the hybrid hasn't tested any other charge. The valence-band top is the perfect cell's highest level, moved by r²SCAN's step from its k-point to the true top, and the gap of 3.8 eV is HSE06's by our DFT code.", "The study in r²SCAN has these doubts. A hole traps itself beside it by 0.21 eV, and in the perfect crystal by perhaps 0.17 eV, so the defect hardly binds it, and the energy and levels at a charge of +1 aren't counted. The hybrid ran only on its structures, so a level beside a charge of +1 isn't settled here either.", "The defect is neutral at every Fermi level, with no level found in the gap. No positive state was found to be stable in the gap (though the crossing (+1/0) lies only 0.16 eV inside the valence band). No negative state was found to be stable in the gap.", "Counting from the valence-band top, the study from r²SCAN+rVV10's energies, in the same gap, has (+1/0) at 0.21 eV. That study's energy at a charge of +1 isn't plain r²SCAN's, whose self-interaction tends to spread a carrier. The trapped hole's energy is taken from its orbital, as calculated in the same structure without that carrier. Not all of that study's levels are settled.", "At a charge of 0, it has 4 Mg at 2.55 Å, where S had 4 Mg at 2.46 Å.", "HSE06 often makes so wide a gap too narrow, by a few tenths of an eV or, in the widest, by over 2 eV, so levels may lie further from one edge or both than is given, and one just inside the true gap may be missed."]}, "run_times": {"this_property": ["Our DFT code, r²SCAN single point (12 atoms, 36 k-points): 11 s on 4 vCPUs (Intel Xeon Platinum 8488C).", "Our DFT code, r²SCAN single point (12 atoms, 135 k-points): 3 s on one H100 GPU.", "Our DFT code, r²SCAN single point with band energies, 3 runs (12 atoms): from 11 s (36 k-points, bands at 13 k-points) to 34 s (36 k-points, bands at 78 k-points) on 4 vCPUs, summing to 62 s.", "Our DFT code, HSE06 single point with band energies (12 atoms, 3×3×3 k-mesh, bands at 3 k-points): 65 s on 16 vCPUs (AMD EPYC).", "Our DFT code, r²SCAN DFPT Γ-point phonons, permittivity and Born charges with their ground state (12 atoms, 36 k-points, further k-points of its own for the field's response): 52 s on 16 vCPUs (AMD EPYC).", "pydefect, finite-size charge corrections, 23 runs: 2 to 4 s each on 4 vCPUs, summing to 65 s.", "Its runs, timed or not, include those on the perfect crystal, and the semilocal search for the defect's structures."]}}